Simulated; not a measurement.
{"formula": "Hf2N2Se", "space_group": "P-3m1", "property": "effective masses", "method": {"name": "r²SCAN without spin–orbit coupling or phonons, as the bare bands' conductivity masses, averaged over each edge's carriers at 300 K", "program": "The DFT code and BoltzTraP2 26.3.1", "known_error": "In our tests against HSE06 with spin–orbit coupling, r²SCAN's mean masses were 8% off for the electrons of 12 semiconductors and 13% off for the holes of nine, which were mostly too light."}, "notes": ["A carrier's mass is the harmonic mean over directions.", "The distance to the next band is the least at one k-point, among the states within 0.1 eV of the edge."], "caution": "Some of these results are doubtful; see the notes after them.", "structure": {"cell": {"a": 3.611, "c": 6.631}, "sites": [["Hf", "2d", "1/3", "2/3", 0.3049], ["N", "2d", "1/3", "2/3", 0.6308], ["Se", "1a", 0, 0, 0]], "relaxed_in": "r²SCAN", "starting_structure": "a calculated one from the Materials Project"}, "values": {"electron_mass_mₑ": 0.43, "electron_masses_by_direction_mₑ": {"in the ab plane": 0.36, "along c": 0.71}, "electron_density_of_states_mass_mₑ": 0.71, "effective_density_of_conduction_states_at_300_K_per_cm3": 1.5e+19, "conduction_bottom_at": "K", "distance_to_the_next_conduction_band_eV": 1.92, "hole_mass_mₑ": 0.52, "hole_masses_by_direction_mₑ": {"in the ab plane": 0.69, "along c": 0.35}, "hole_density_of_states_mass_mₑ": 0.55, "effective_density_of_valence_states_at_300_K_per_cm3": 1e+19, "valence_top_at": "Γ", "distance_to_the_next_valence_band_eV": 0.0}, "ground_state": {"method": "r²SCAN", "program": "dft", "energy_above_hull_meV_per_atom": 14, "magnetic_order": "none"}, "notes_on_the_results": {"notes": ["With spin–orbit coupling the valence top is at A, so the holes' masses may differ from these.", "The remaining notes are on the crystal's structure and ground state.", "The crystal lies 14 meV per atom above another structure of this formula, one built by analogy with a form of Zr₂N₂Se, in space group P6_3/mmc.", "At its size, the gap in r²SCAN is typically 20 to 40% too narrow, by our tests, and can be under half the real one."]}, "run_times": {"this_property": ["r²SCAN single point with band energies, 5 runs (5 atoms, 375 k-points): from 8 s (bands at 170 k-points) to 18 s (bands at 251 k-points) on 4 vCPUs (AMD EPYC), summing to 59 s.", "BoltzTraP2, band interpolation and Boltzmann transport (5 atoms, 4 bands, 482 irreducible k-points): 9 s on 4 vCPUs (Intel Xeon).", "Together these used 4.5 vCPU-minutes."]}}